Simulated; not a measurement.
{"formula": "Mo2Se3S", "space_group": "P-6m2", "property": "lattice thermal conductivity", "of": {"temperature_K": 300}, "method": {"name": "the phonons' Boltzmann equation with three-phonon, four-phonon and isotope scattering, and wave-like tunnelling between branches, on forces from r²SCAN+rVV10", "program": "The DFT code, phono3py 4.13 and FourPhonon 1.3, with our own scripts for the force constants", "known_error": "In our test of r²SCAN+rVV10 near 300 K on 14 crystals of layers or chains, and none of molecules, it was typically a factor of 1.4 from the measured value, and mostly too high."}, "notes": ["Se and S are ordered here on sites with like surroundings, over which a real sample may mix them at random. The conductivity is the ordered model's. Scattering by disorder is left out, so the disordered alloy's may be several times lower, above all where it mixes unlike masses.", "The conductivity is a mean over directions, for the perfect lattice as it is at 0 K, whether or not that survives to this temperature.", "The force constants were fitted to the forces in 90 randomly displaced supercells, with Born charges found by perturbation theory with r²SCAN.", "Across weak bonds the value is the least sure: in three layered crystals, other random supercells moved it by 11 to 24%, and the ratio of the best direction to the worst by up to 37%.", "The strongest bonds set the cubic forces' share, which says little of a loosely held atom.", "The carriers' medians are weighted by the heat that each mode carries, and that of the free path needn't be the product of the other two. These medians follow whichever modes still carry the heat, so more scattering can raise them.", "The carriers' speed along a direction is only its part that way, and the figures that name no direction are of the mean.", "Branches are counted from the lowest at each wavevector.", "The phonons' mesh has 675 wavevectors, and a listed mode's share of the heat is that of all its equivalent wavevectors together. The modes nearest Γ also stand for the longer waves that the mesh misses, so their shares, and those of the lowest frequencies, depend on the mesh.", "The grains' walls are taken to scatter every phonon.", "Wavevectors q are in the reciprocal axes of the conventional cell."], "caution": "Some of these results are doubtful; see the notes after them.", "values": {"conductivity_W_per_m_K": 41, "conductivity_by_axis_W_per_m_K": {"a": 60, "b": 60, "c": 1.6}, "isotopically_pure_conductivity_W_per_m_K": 46, "conductivity_in_100_nm_grains_W_per_m_K": 17, "lattice_thermal_diffusivity_mm2_per_s": 22, "isochoric_heat_capacity_MJ_per_m3_K": 1.86, "heat_carriers": {"median_free_path_nm": 140, "median_speed_km_per_s": 3.1, "median_lifetime_ps": 36, "percent_of_heat_capacity_that_carries_half_the_heat": 3.6}, "heat_carriers_along_the_best_direction": {"median_speed_km_per_s": 2.7, "median_lifetime_ps": 35, "percent_of_heat_capacity_that_carries_half_the_heat": 2.2}, "heat_carriers_along_the_worst_direction": {"median_speed_km_per_s": 1.5, "median_lifetime_ps": 180, "percent_of_heat_capacity_that_carries_half_the_heat": 0.04}, "frequency_below_which_heat_is_carried_cm-1": {"50%": 73, "90%": 136}, "percent_of_heat_by_frequency_cm-1": {"0 to 40": 13, "40 to 60": 26, "60 to 80": 12, "80 to 100": 15, "100 to 120": 13, "120 to 140": 11, "140 to 160": 4, "over 160": 4}, "percent_of_heat_by_branch": {"1": 9, "2": 8, "3": 7, "4": 8, "5": 6, "6": 5, "7 to 36": 57}, "modes_that_carry_the_most_heat": [{"branch": 8, "at": "q = (1/15, 0, 1/3)", "equivalent_wavevectors": 12, "frequency_cm-1": 42, "speed_km_per_s": 4.7, "lifetime_ps": 160, "percent_of_heat": 4.9}, {"branch": 8, "at": "q = (1/15, 0, 0)", "equivalent_wavevectors": 6, "frequency_cm-1": 42, "speed_km_per_s": 5.2, "lifetime_ps": 180, "percent_of_heat": 4.0}, {"branch": 3, "at": "q = (1/15, 0, 1/3)", "equivalent_wavevectors": 12, "frequency_cm-1": 27, "speed_km_per_s": 3.1, "lifetime_ps": 150, "percent_of_heat": 2.0}, {"branch": 10, "at": "q = (1/15, 0, 1/3)", "equivalent_wavevectors": 12, "frequency_cm-1": 45, "speed_km_per_s": 3.7, "lifetime_ps": 94, "percent_of_heat": 1.4}, {"branch": 12, "at": "q = (2/15, 0, 1/3)", "equivalent_wavevectors": 12, "frequency_cm-1": 99, "speed_km_per_s": 5.5, "lifetime_ps": 50, "percent_of_heat": 1.4}, {"branch": 2, "at": "q = (1/15, 0, 0)", "equivalent_wavevectors": 6, "frequency_cm-1": 26, "speed_km_per_s": 3.2, "lifetime_ps": 170, "percent_of_heat": 1.4}, {"branch": 9, "at": "q = (1/15, 0, 1/3)", "equivalent_wavevectors": 12, "frequency_cm-1": 44, "speed_km_per_s": 3.4, "lifetime_ps": 93, "percent_of_heat": 1.3}, {"branch": 12, "at": "q = (1/15, 0, 1/3)", "equivalent_wavevectors": 12, "frequency_cm-1": 55, "speed_km_per_s": 5.5, "lifetime_ps": 36, "percent_of_heat": 1.2}], "heat_capacity_weighted_anharmonic_linewidth_percent_of_frequency": 0.27, "cubic_forces_at_classical_thermal_displacements_percent_of_harmonic": 12, "four_phonon_percent_of_heat_carrying_phonons_scattering": 2, "tunnelling_percent_of_conductivity": 0}, "structure": {"cell": {"a": 3.27, "c": 25.868}, "sites": [["Mo", "1a", 0, 0, 0], ["Mo", "1b", 0, 0, 0.5], ["Mo", "2h", "1/3", "2/3", 0.2456], ["Se", "2g", 0, 0, 0.1811], ["Se", "2g", 0, 0, 0.3102], ["Se", "2h", "1/3", "2/3", 0.4355], ["S", "2h", "1/3", "2/3", 0.059]], "relaxed_in": "r²SCAN+rVV10", "starting_structure": "a calculated one from the Alexandria database"}, "ground_state": {"method": "r²SCAN+rVV10", "program": "dft", "energy_above_hull_meV_per_atom": 9, "magnetic_order": "none"}, "notes_on_the_results": {"notes": ["The conductivity would be 2% higher without four-phonon scattering, and 16% lower in the relaxation-time approximation.", "Our own correction for the longest sound waves, which phono3py's mesh samples poorly, gives 7% of the conductivity.", "In its harmonic spectrum, by frozen waves, a mode at Γ or on the zone's boundary is too soft, beside the calculation's noise, to be sure of its frequency or that it's real.", "The remaining notes are on the crystal's structure and ground state.", "The crystal's relaxation began in space group P3m1 with 12 atoms in the primitive cell, and ended within 0.03 Å of the higher symmetry of space group P-6m2.", "In r²SCAN+rVV10, a gap as narrow as this crystal's is often half the real one, or less."]}, "run_times": {"this_property": ["Drawing of randomly displaced supercells: 1 s on 4 vCPUs (AMD EPYC).", "r²SCAN+rVV10 single point, 94 runs: from 13 s (48 atoms, 16 k-points) to 1.8 min (60 atoms, 48 k-points) on 16 vCPUs (AMD EPYC), summing to 53 min.", "r²SCAN DFPT permittivity and Born charges with their ground state (12 atoms, 288 k-points, 288-point k-mesh for the density and further k-points of its own for the field's response): 52 s on 16 vCPUs (AMD EPYC).", "phono3py and FourPhonon, phonon Boltzmann transport with three-phonon scattering and randomly sampled four-phonon processes, after a fit of force constants to given forces (12 atoms, 675 three-phonon q-points): 4.7 min on 16 vCPUs (AMD EPYC).", "Together these used 16 vCPU-hours."]}}